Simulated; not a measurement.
{"what": "The passage of one Cu atom through monolayer 1T-PtSe₂ with one Pt vacancy.", "series": ["Metals through monolayer 1T-PtSe₂ with one Pt vacancy (the metal changes)", "Cu through openings in monolayer 1T-PtSe₂ (the opening changes)", "Cu through sheets with one metal vacancy (the sheet changes)"], "method": "Plane-wave PAW DFT in our DFT code, with a smooth cutoff about 570 eV, Gaussian smearing of 0.01 eV, a dipole correction and a search for lower electronic states at each minimum and top. Structures, and every value that names no other method, are from r²SCAN+rVV10 on Γ alone, at its own lattice constant. The values of HSE06+rVV10, rev-vdW-DF2, RPBE are single points at those structures, and not their own minima or saddles. HSE06's rVV10 has our DFT code's own fitted damping. RPBE has no dispersion. Each value under energies includes the change that r²SCAN+rVV10 gave on a Γ-centred 3×3 k-mesh. The periodic cell is neutral, with one guest, and the sheet free-standing, with no substrate, metal film or field. Energies are static, with no zero-point or thermal terms, and with collinear spin and no spin–orbit coupling.", "search": "The learned potential PET-MAD-S 1.6 proposed the structures: it dropped the atom on up to ten spots of each face (or of one, where they're alike) and put it at 16 random places in the sheet, all within 2.7 Å of the defect's middle, and relaxed 6 ways through, of which 1 had its minima relaxed in DFT. The minima and tops given here were then relaxed in r²SCAN+rVV10, with every atom free and the cell fixed, the tops by a climbing elastic band. The atom was also dropped into the widest channel in r²SCAN+rVV10 itself. The path is the lowest over all those hops, which may be joined through copies by symmetry. Hops that looked far lower than the highest weren't climbed. No path was tried on which the atom stays behind in place of one of the sheet's, so a lower route may exist. In the empty opening one Se has moved into the Pt site. If no minimum had that Se back and the guest on that site, one was started so.", "lab_check": "The barriers are unchecked, as we found no measured one for a metal's passage through a known opening. Against related measurements, mostly on supported sheets or bulk crystals, r²SCAN+rVV10 missed two of our marks. Taking a top under the free atom's energy plus 0.3 eV as passable, it gave 4 of 5 reported outcomes (3 of them inferred with DFT's help), but not the only one that was blocked, Au at bilayer silica. For K on graphene it gave a binding 46% (0.46 eV) stronger, and a height just over 7% lower, than those on graphite, against marks of 25% and 7%. It met our marks on 6 bond lengths in graphene's holes (1.2% off on average; 4 are EXAFS fits of N-doped carbon powders) and on adatoms' sites and magnetism (5 of 6 right, but not Co's site).", "known_errors": "The search can miss a lower path or minimum. A second one, with other random starts and twice the effort, moved 5 of 58 random cases' barriers by over 0.1 eV: one down by 0.4 eV (53%), and four up by 8 to 14%. Another learned potential led DFT to a barrier over 0.1 eV lower in 2 of 27 (by 4 to 5%), and to such a deeper minimum in 1 of 28 (by 7% of its binding). Cells about twice as large moved 10 barriers by 0.05 eV on average (1.5% of their mean, but 45% of the smallest), and their binding energies by up to 7%, though the cases that depend most on the k-mesh weren't among them. In 4 cases VASP, on the same structures, differed by up to 0.02 eV in the barrier (at most 8%) and up to 0.13 eV in the binding energy (29% of that one).", "definitions": "A minimum counts if the guest has pulled none of the sheet's atoms from its place and lies within 3.5 Å of the defect's axis, or else only where no other was found. A landing is the lowest such one that an atom dropped from that side relaxed into, which can lie within the sheet, or at which the proposed paths stopped at over 1.8 Å from the middle on that side, if the way from there has the same top. A barrier is the path's top over that landing, so it leaves out the energy to get away again afterwards. The binding energy is the free atom's and the empty sheet's, less that of the deepest minimum that counts, which needn't lie on the path. A height is over the sheet's middle plane, as that lies about the atom. The solid metal is fcc Cu. Here the atoms also count as in their places if all are within 1 Å of their sites in the perfect lattice, though moves and changed bonds count from the rebuilt empty opening.", "doubts": ["Some of these results are doubtful; see the notes after them."], "empty_sheet": {"cell": "Se32Pt15", "unstrained_lattice_constant_A": 3.684, "faces_are_alike": false, "widest_straight_channel_radius_to_the_nuclei_A": 1.81, "cell_moment_muB": {"r²SCAN+rVV10": 0.0, "HSE06+rVV10": 0.0, "rev-vdW-DF2": 0.0, "RPBE": 0.0}, "highest_filled_and_lowest_empty_level_from_the_upper_vacuum_eV": {"r²SCAN+rVV10": [-5.44, -4.6], "HSE06+rVV10": [-5.63, -4.49]}, "about": "This is the lowest form that was found from starts near the plain cut. One whose atoms have hopped to other sites could be lower.", "largest_move_as_the_opening_relaxed_A": 2.25, "rebuilt": "Its lowest form that was found, which is used here, has moved one Se from a height of -1.3 to -0.2 Å."}, "free_atom_moment_muB": {"r²SCAN+rVV10": 1.0, "HSE06+rVV10": 1.0, "rev-vdW-DF2": 1.0, "RPBE": 1.0}, "outcome": "A trap lies on the path, out of which the atom has to climb about 2.1 eV in r²SCAN+rVV10, more than the barrier from above. A negative barrier means that those single points put the top's structure under the landing's, so that they show no barrier at that structure. In r²SCAN+rVV10 the opening holds the atom 3.4 eV more tightly than the perfect sheet does, so getting away costs more than passing.", "energies": {"barrier_from_above_eV": {"r²SCAN+rVV10": -0.18, "HSE06+rVV10": -0.31, "rev-vdW-DF2": -0.12, "RPBE": -0.13}, "binding_energy_eV": {"r²SCAN+rVV10": 5.5, "HSE06+rVV10": 4.84, "rev-vdW-DF2": 4.61, "RPBE": 4.01}, "top_over_the_free_atom_eV": {"r²SCAN+rVV10": -2.46, "HSE06+rVV10": -2.14, "rev-vdW-DF2": -1.99, "RPBE": -1.48}, "deepest_minimum_over_the_solid_metal_eV": {"r²SCAN+rVV10": -1.36}, "top_over_the_solid_metal_eV": {"r²SCAN+rVV10": 1.68}, "deepest_minimum_over_an_adatom_on_the_perfect_sheet_eV": {"r²SCAN+rVV10": -3.38, "HSE06+rVV10": -3.12, "rev-vdW-DF2": -2.88, "RPBE": -2.81}, "top_over_an_adatom_on_the_perfect_sheet_eV": {"r²SCAN+rVV10": -0.34, "HSE06+rVV10": -0.42, "rev-vdW-DF2": -0.26, "RPBE": -0.28}}, "landing_from_above": {"height_A": 2.42, "nearest_neighbours_A": {"Se": [2.35, 2.35, 2.4]}, "guest_hirshfeld_moment_muB": 0.09, "guest_bader_charge_e": 0.4, "largest_move_of_a_sheet_atom_A": 0.14, "cell_moment_muB": {"r²SCAN+rVV10": 1.0, "HSE06+rVV10": 1.0, "rev-vdW-DF2": 1.0, "RPBE": 1.0}, "about_the_moments": "On the finer k-mesh r²SCAN+rVV10 gives the cell 0.78 μB, so these moments, and the splitting of any levels, come partly from the coarser one.", "highest_filled_and_lowest_empty_level_from_the_upper_vacuum_eV": {"r²SCAN+rVV10": [-4.94, -4.63], "HSE06+rVV10": [-5.04, -4.48]}}, "landing_from_below": {"height_A": 0.01, "nearest_neighbours_A": {"Se": [2.38, 2.38, 2.38, 2.38]}, "guest_hirshfeld_moment_muB": 0.02, "guest_bader_charge_e": 0.53, "sheet_bonds_opened": ["Se–Se from 2.60 to 3.23 Å", "Se–Se from 2.61 to 4.75 Å", "Se–Se from 2.68 to 3.49 Å", "Se–Se from 2.68 to 4.01 Å", "Se–Se from 2.60 to 3.64 Å"], "sheet_bonds_made": ["Pt–Se from 3.55 to 2.51 Å", "Pt–Se from 3.55 to 2.51 Å"], "largest_move_of_a_sheet_atom_A": 2.12, "cell_moment_muB": {"r²SCAN+rVV10": 1.0, "HSE06+rVV10": 1.0, "rev-vdW-DF2": 1.0, "RPBE": 1.0}, "highest_filled_and_lowest_empty_level_from_the_upper_vacuum_eV": {"r²SCAN+rVV10": [-5.73, -5.39], "HSE06+rVV10": [-5.99, -5.35]}}, "top_of_the_path": {"height_A": -1.85, "nearest_neighbours_A": {"Se": [2.24, 2.29]}, "guest_hirshfeld_moment_muB": 0.03, "guest_bader_charge_e": 0.4, "sheet_bonds_opened": ["Se–Se from 2.68 to 3.40 Å"], "largest_move_of_a_sheet_atom_A": 0.64, "cell_moment_muB": {"r²SCAN+rVV10": 1.0, "HSE06+rVV10": 1.0, "rev-vdW-DF2": 1.0, "RPBE": 1.0}, "highest_filled_and_lowest_empty_level_from_the_upper_vacuum_eV": {"r²SCAN+rVV10": [-5.1, -4.64], "HSE06+rVV10": [-5.45, -4.52]}, "energy_of_bending_the_sheet_alone_eV": 1.05}, "path": {"about": "From above to below, in r²SCAN+rVV10, without the finer mesh. Energies count from the landing from above, and the images' include the smearing's entropy.", "steps": [{"minimum_eV": 0.0, "height_A": 2.42, "nearest_neighbours_A": {"Se": [2.35, 2.35, 2.4]}}, {"hop": "climbed", "top_eV": 0.03, "images_height_A": [2.42, 2.32, 1.95, 1.45, 1.33, 1.42, 1.77], "images_eV": [0.0, 0.03, -0.29, -1.08, -1.55, -1.83, -2.05], "images_cell_moment_muB": [1.0, 1.0, 1.0, 1.0, 1.0, 1.0, 1.0]}, {"minimum_eV": -2.05, "height_A": 1.77, "nearest_neighbours_A": {"Se": [2.34, 2.35, 2.39, 2.44]}}, {"hop": "climbed", "top_eV": -0.58, "images_height_A": [1.77, 1.24, 0.78, 0.5, 0.2, -0.4, -0.94, -1.24], "images_eV": [-2.05, -1.92, -1.82, -1.29, -0.86, -0.58, -0.93, -1.1], "images_cell_moment_muB": [1.0, 1.0, 1.0, 1.0, 1.0, 1.0, 1.0, 1.0]}, {"minimum_eV": -1.1, "height_A": -1.24, "nearest_neighbours_A": {"Se": [2.37], "Pt": [2.47, 2.47]}}, {"hop": "climbed", "top_eV": 0.04, "images_height_A": [-1.24, -1.51, -1.45, -1.85, -1.78, -1.37, -0.93, -0.51, 0.01], "images_eV": [-1.1, -0.49, -0.43, 0.04, -0.67, -0.82, -1.42, -2.12, -2.81], "images_cell_moment_muB": [1.0, 1.0, 1.0, 1.0, 1.0, 1.0, 1.0, 1.0, 1.0]}, {"minimum_eV": -2.81, "height_A": 0.01, "nearest_neighbours_A": {"Se": [2.38, 2.38, 2.38, 2.38]}}], "crosses_this_far_from_the_axis_A": 0.0}, "structures": {"about": "Cartesian positions in Å, from r²SCAN+rVV10, of the guest and of 24 of the sheet's atoms about its way.", "cell": [[14.737, 0.0, 0.0], [-7.368, 12.763, 0.0], [0.0, 0.0, 17.0]], "empty": ["Se 1.89 -1.15 1.36", "Se 0.00 -0.21 -0.15", "Pt -1.84 3.14 -0.05", "Se 0.00 2.02 1.21", "Se -1.96 1.08 -1.46", "Pt 1.82 -3.24 0.06", "Se 3.75 -4.32 1.33", "Se 1.82 -5.30 -1.30", "Pt 3.67 -0.04 -0.03", "Se 5.50 -1.11 1.29", "Se 3.62 -2.17 -1.35", "Pt 1.84 3.14 -0.05", "Se 3.67 2.09 1.30", "Se 1.96 1.08 -1.46", "Se 0.00 4.22 -1.39", "Se 5.51 1.01 -1.34", "Se 3.68 4.21 -1.35", "Pt -3.67 -0.04 -0.03", "Se -1.89 -1.15 1.36", "Se -3.62 -2.17 -1.35", "Se -3.67 2.09 1.30", "Pt -1.82 -3.24 0.06", "Se 0.00 -4.28 1.34", "Se -1.82 -5.30 -1.30"], "landing_from_above": ["Cu 0.00 -2.10 2.48", "Se 1.92 -1.19 1.49", "Se 0.00 -0.16 -0.12", "Pt -1.84 3.14 -0.05", "Se 0.00 2.05 1.25", "Se -1.91 1.05 -1.42", "Pt 1.84 -3.25 0.10", "Se 3.77 -4.33 1.34", "Se 1.81 -5.29 -1.29", "Pt 3.69 -0.03 -0.05", "Se 5.51 -1.09 1.26", "Se 3.60 -2.18 -1.33", "Pt 1.84 3.14 -0.05", "Se 3.69 2.10 1.28", "Se 1.91 1.05 -1.42", "Se 0.00 4.22 -1.39", "Se 5.54 1.04 -1.40", "Se 3.68 4.21 -1.37", "Pt -3.69 -0.03 -0.05", "Se -1.92 -1.19 1.49", "Se -3.60 -2.18 -1.33", "Se -3.69 2.10 1.28", "Pt -1.84 -3.25 0.10", "Se 0.00 -4.26 1.42", "Se -1.81 -5.29 -1.29"], "landing_from_below": ["Cu -0.01 0.00 0.01", "Se 1.78 -0.99 1.23", "Se -0.03 -2.03 -1.23", "Pt -1.83 3.17 0.00", "Se 0.03 2.03 1.23", "Se -1.78 0.99 -1.23", "Pt 1.83 -3.17 0.00", "Se 3.68 -4.24 1.32", "Se 1.84 -5.30 -1.32", "Pt 3.67 0.02 -0.07", "Se 5.49 -1.06 1.31", "Se 3.67 -2.13 -1.35", "Pt 1.85 3.17 -0.07", "Se 3.68 2.12 1.28", "Se 2.20 1.27 -1.62", "Se -0.01 4.25 -1.35", "Se 5.54 1.07 -1.36", "Se 3.70 4.26 -1.36", "Pt -3.67 -0.02 0.06", "Se -2.19 -1.26 1.61", "Se -3.68 -2.12 -1.28", "Se -3.68 2.13 1.35", "Pt -1.85 -3.17 0.06", "Se 0.01 -4.25 1.35", "Se -1.83 -5.29 -1.31"], "top_of_the_path": ["Cu 0.62 -0.54 -1.62", "Se 2.08 -1.24 1.48", "Se -0.06 -0.23 0.49", "Pt -1.83 3.17 -0.01", "Se 0.04 2.40 1.43", "Se -1.88 1.00 -1.31", "Pt 1.83 -3.20 -0.02", "Se 3.70 -4.32 1.25", "Se 1.78 -5.28 -1.40", "Pt 3.71 -0.03 -0.06", "Se 5.50 -1.12 1.28", "Se 3.63 -2.14 -1.41", "Pt 1.84 3.16 -0.10", "Se 3.67 2.10 1.24", "Se 2.17 1.15 -1.68", "Se -0.03 4.22 -1.40", "Se 5.54 1.00 -1.37", "Se 3.70 4.21 -1.42", "Pt -3.68 -0.08 0.07", "Se -2.02 -1.30 1.53", "Se -3.65 -2.18 -1.30", "Se -3.68 2.10 1.33", "Pt -1.86 -3.29 0.06", "Se 0.02 -4.29 1.28", "Se -1.83 -5.30 -1.34"]}, "notes_on_the_results": {"doubts": ["The finer k-mesh moved r²SCAN+rVV10's binding energy from 5.24 to 5.50 eV, so it probably depends on the cell's size too.", "The finer k-mesh moved r²SCAN+rVV10's barrier from 0.04 to -0.18 eV, so it probably depends on the cell's size too. On that mesh the guest leaves a band partly filled, which at this coverage costs an energy that a lone atom wouldn't pay."]}, "run_times": ["relaxation with r²SCAN+rVV10 in our DFT code (3 atoms): 9 s on 8 vCPUs (AMD EPYC).", "starting structures, relaxed by the learned potential PET-MAD-S 1.6 (47 atoms): 36 s on 4 vCPUs (AMD EPYC).", "r²SCAN+rVV10 relaxations in our DFT code, with searches for lower electronic states, 35 runs (47 to 48 atoms): 65 to 494 s each on 16 vCPUs (AMD EPYC, Intel Xeon 6975P-C).", "a search for resting places and paths, by the learned potential PET-MAD-S 1.6 (48 atoms): 175 s on 8 vCPUs (Intel Xeon).", "r²SCAN+rVV10 climbing elastic band in our DFT code, with a search for lower electronic states at its top, 3 runs (48 atoms): 753 to 1,271 s each on 16 vCPUs (AMD EPYC).", "single points in our DFT code, with searches for lower electronic states, by r²SCAN+rVV10, rev-vdW-DF2, RPBE, 5 runs (1 to 48 atoms): 47 to 1,206 s each on 16 vCPUs (AMD EPYC, AMD EPYC 9755, Intel Xeon 6975P-C).", "HSE06+rVV10 single point in our DFT code, started from r²SCAN+rVV10's, with searches for lower electronic states, 3 runs (1 to 48 atoms): 24 to 87 s each on one H200.", "HSE06+rVV10 single point in our DFT code, started from r²SCAN+rVV10's, with searches for lower electronic states, 2 runs (48 atoms): 42 to 44 s each on one H100.", "single points in our DFT code, with searches for lower electronic states, by r²SCAN+rVV10 (47 atoms): 353 s on 16 vCPUs (AMD EPYC 9755).", "r²SCAN+rVV10 relaxation of the solid metal in our DFT code (1 atoms): 9 s on 8 vCPUs (AMD EPYC)."]}